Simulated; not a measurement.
{"formula": "TlZnSbCl6", "space_group": "P312", "property": "refractive index and optical absorption", "method": {"name": "r²SCAN+rVV10 by independent particles, moved to HSE06's gap, without excitons, local fields, phonons or spin–orbit coupling", "program": "dft", "known_error": "In our tests on 54 crystals with direct gaps over 1.2 eV, it missed the refractive index measured below the gap by 3% on average, while Abbe numbers were about a quarter too high, and absorption near the edge was often only half the measured."}, "notes": ["If p, d or f levels of Tl and Sb form a band edge, spin–orbit coupling mixes them, which can shrink the spread between polarisations.", "The onsets share the error of HSE06's gap. In our tests on ten halides of Tl or Pb, HSE06 without spin–orbit coupling missed the measured gap by 0.3 eV on average, either way.", "In our tests on five halides of Tl or Pb, HSE06's gap with the coupling was 0.4 to 1.0 eV narrower than the measured one.", "The remaining notes are on the crystal's structure and ground state.", "Without spin–orbit coupling, the gap in r²SCAN+rVV10 of a halide of Tl or Pb is typically about 10% too narrow.", "With spin–orbit coupling a gap in r²SCAN+rVV10 is usually too narrow, so it needn't be nearer the real one than the gap without."], "caution": "Some of these results are doubtful; see the notes after them.", "values": {"refractive_index_at_long_wavelengths": 2.02, "electronic_permittivity": 4.06, "refractive_index_at_589_nm": 2.1, "refractive_index_at_589_nm_by_polarisation": {"across c": 2.11, "along c": 2.09}, "birefringence_at_long_wavelengths": 0.023, "birefringence_at_589_nm": 0.022, "abbe_number": 16, "onset_of_direct_absorption_at_1_per_μm_eV": 3.86, "onset_above_band_gap_eV": 0.05, "onset_of_direct_absorption_at_10_per_μm_eV": 4.06, "direct_absorption_at_589_nm_per_μm": 0, "efficiency_of_an_ideal_solar_cell_0.5_μm_thick_by_direct_absorption_percent": 0.1}, "structure": {"cell": {"a": 6.657, "c": 6.818}, "sites": [["Tl", "1a", 0, 0, 0], ["Zn", "1d", "1/3", "2/3", 0.5], ["Sb", "1f", "2/3", "1/3", 0.5], ["Cl", "6l", 0.0225, 0.3821, 0.2858]], "relaxed_in": "r²SCAN+rVV10", "starting_structure": "a calculated one from the Alexandria database"}, "ground_state": {"method": "r²SCAN+rVV10", "program": "dft", "energy_above_hull_meV_per_atom": 61, "magnetic_order": "none"}, "notes_on_the_results": {"notes": ["Every transition is moved up by 0.50 eV, which makes the least direct gap 3.83 eV, as in HSE06. That is also its band gap, to within 0.02 eV.", "The transition across r²SCAN+rVV10's least direct gap, at Γ, is allowed: its Kane energy 2|p|²/m is 1.28 eV, as a mean over polarisations (0.00 across c and 3.8 along c).", "Some polarisation reaches 1 per μm at 3.83 eV, and at 3.99 eV all of them do, a spread of 0.16 eV. By axis, it is first reached at 3.99 eV across c and 3.83 eV along c.", "Up to 11 eV, the mean ε₂, smoothed by 0.1 eV, has peaks of 5.3 at 4.7 eV and 6.6 at 6.6 eV.", "Spin–orbit coupling, which is left out, narrows the least direct gap by 0.12 eV, and may move the onsets by as much."]}, "run_times": {"this_property": ["HSE06 single point with band energies (9 atoms, 3×3×3 k-mesh, bands at 5 k-points): 32 s on 16 vCPUs (Intel Xeon).", "r²SCAN+rVV10 single point with independent-particle optics (9 atoms, 81 k-points, 88 bands, k·p interpolation between the k-points): 70 s on 4 vCPUs (Intel Xeon).", "r²SCAN+rVV10 single point with independent-particle optics (9 atoms, 81 k-points, 1 k-point for the optics, 20 empty bands): 48 s on 4 vCPUs (Intel Xeon).", "Together these used 16 vCPU-minutes."]}}